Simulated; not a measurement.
{"formula": "ZnSnP2O7", "space_group": "P-1", "property": "refractive index and optical absorption", "method": {"name": "r²SCAN by independent particles, moved to HSE06's gap, without excitons, local fields, phonons or spin–orbit coupling", "program": "dft", "known_error": "In our tests on 54 crystals with direct gaps over 1.2 eV, it missed the refractive index measured below the gap by 3% on average, while Abbe numbers were about a quarter too high, and absorption near the edge was often only half the measured."}, "notes": ["Local fields, which are strong in a molecule or a molecular ion, would lower the index most along its bonds, and can halve the birefringence.", "The remaining notes are on the crystal's structure and ground state.", "The gap in r²SCAN is typically 20 to 30% too narrow, by our tests."], "caution": "The crystal's structure or ground state is in some doubt; see the notes after the results.", "values": {"refractive_index_at_long_wavelengths": 1.84, "electronic_permittivity": 3.39, "refractive_index_at_589_nm": 1.88, "refractive_index_at_589_nm_by_polarisation": {"at 33° from c": 1.84, "at 30° from b": 1.87, "at 37° from a": 1.94}, "birefringence_at_long_wavelengths": 0.079, "birefringence_at_589_nm": 0.109, "abbe_number": 28, "onset_of_direct_absorption_at_1_per_μm_eV": 4.35, "onset_above_band_gap_eV": 0.08, "onset_of_direct_absorption_at_10_per_μm_eV": 4.49, "direct_absorption_at_589_nm_per_μm": 0, "efficiency_of_an_ideal_solar_cell_0.5_μm_thick_by_direct_absorption_percent": 0.0}, "structure": {"cell": {"a": 6.676, "b": 6.627, "c": 6.896, "alpha": 87.35, "beta": 81.29, "gamma": 65.32}, "sites": [["Zn", "2i", 0.1002, 0.3345, 0.3136], ["Sn", "2i", 0.2406, 0.8968, 0.843], ["P", "2i", 0.2491, 0.7649, 0.3827], ["P", "2i", 0.328, 0.3376, 0.8708], ["O", "2i", 0.1124, 0.624, 0.4182], ["O", "2i", 0.1161, 0.9976, 0.3102], ["O", "2i", 0.1416, 0.5659, 0.854], ["O", "2i", 0.3211, 0.1685, 0.7352], ["O", "2i", 0.3463, 0.2655, 0.0845], ["O", "2i", 0.3644, 0.7656, 0.5553], ["O", "2i", 0.4428, 0.6354, 0.205]], "relaxed_in": "r²SCAN", "starting_structure": "a calculated one from the Materials Project"}, "ground_state": {"method": "r²SCAN", "program": "dft", "energy_above_hull_meV_per_atom": 53, "magnetic_order": "none"}, "notes_on_the_results": {"notes": ["Every transition is moved up by 0.81 eV, which makes the least direct gap 4.34 eV, as in HSE06. The band gap in HSE06 is 4.27 eV, and without phonons nothing is absorbed between the two.", "The transition across r²SCAN's least direct gap, at Γ, is weak: its Kane energy 2|p|²/m is 0.75 eV, as a mean over polarisations. The first transition at that point whose mean Kane energy is 1 eV or more lies 0.75 eV higher.", "Some polarisation reaches 1 per μm at 4.34 eV, and at 5.01 eV all of them do, a spread of 0.68 eV. The first polarisation lies at 49° from a and the last at 22° from b, 84° apart.", "Up to 11 eV, the mean ε₂, smoothed by 0.1 eV, has peaks of 3.1 at 4.8 eV, 1.1 at 6.0 eV, 3.7 at 6.9 eV and 2.9 at 7.6 eV.", "The onsets share the error of HSE06's gap. In our tests on crystals other than halides to which it gave 4 to 6 eV, HSE06 missed 14 measured band gaps by 0.4 eV on average, nearly always too narrow, and 28 edges of absorption by as much, either way.", "The remaining notes are on the crystal's structure and ground state.", "Another structure of this formula, one from the Materials Project in space group P2_1/c, lies 21 meV per atom below the crystal."]}, "run_times": {"this_property": ["HSE06 single point with band energies (22 atoms, 3×3×3 k-mesh, bands at 8 k-points): 16 s on 16 vCPUs (AMD EPYC).", "r²SCAN single point with independent-particle optics (22 atoms, 64 k-points, 140 bands, k·p interpolation between the k-points): 25 s on 16 vCPUs (AMD EPYC).", "r²SCAN single point with independent-particle optics (22 atoms, 64 k-points, 1 k-point for the optics, 37 empty bands): 19 s on 16 vCPUs (Intel Xeon).", "Together these used 16 vCPU-minutes."]}}